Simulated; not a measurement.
{"formula": "BaRhGe3", "space_group": "I4mm", "property": "optical response and colour of a metal", "method": {"name": "r²SCAN", "program": "dft", "known_error": "In our tests on 21 metals, its reflectance near 633 nm missed the measured one by 4 percentage points in the median, but by 19 to 28 in copper, TiN and AuAl₂, and in an earlier test by 38 in VN."}, "notes": ["The spectrum is that of independent particles, without local fields or spin–orbit coupling. The free electrons' damping isn't calculated, but taken as 0.1 eV. The transitions between bands are smeared by 0.1 eV, and their lifetimes, which would smooth peaks and dips, are left out.", "A reflectance is a flat surface's at normal incidence, and the colour is that of its mirror reflection in daylight. They and ε are means over polarisations. The film is free-standing and has that mean ε, and the sunlight is AM1.5G. The sphere is far smaller than the wavelength, and a value for a range is a mean over photon energy. The dip is the lowest clear local minimum from 390 to 750 nm, and its place is only rough.", "The lowest plasmon is taken as the first energy at which ε₁ rises through zero with an ε₂ under 2, or under 5 if that zero is sharp. The strongest peak of energy loss can lie far higher. Over 8 eV ε₁ often grazes zero, so the plasmon can be many eV wide, and another zero could have counted. Its energy hasn't been tested against measurement."], "structure": {"cell": {"a": 4.54, "c": 10.291}, "sites": [["Ba", "2a", 0, 0, 0], ["Rh", "2a", 0, 0, 0.3497], ["Ge", "2a", 0, 0, 0.5938], ["Ge", "4b", 0, 0.5, 0.2481]], "relaxed_in": "r²SCAN", "starting_structure": "a calculated one from the Materials Project"}, "values": {"unscreened_plasma_energy_of_free_electrons_eV": 3.98, "least_unscreened_plasma_energy_over_polarisations_eV": 3.84, "polarisation_of_plasmon_and_onset": "none, as they are those of the mean ε", "lowest_plasmon_eV": 12.28, "interband_onset_eV": null, "reflectance_percent": {"450 nm": 46, "550 nm": 41, "633 nm": 57, "650 nm": 59}, "permittivity_at_633_nm": {"ε1": -5.0, "ε2": 11}, "dip_in_reflectance": {"wavelength_nm": 520, "reflectance_percent": 39}, "interband_ε2": {"0.5 eV": 73, "0.75 eV": 56, "1 eV": 43, "1.25 eV": 42, "1.5 eV": 21, "2 eV": 10, "3 eV": 14, "5 eV": 7.6}, "plasmonic_quality_−ε1/ε2_at_633_nm": 0.46, "colour_CIELAB": {"L*": 72, "a*": 12, "b*": -1, "C*": 12}, "sunlight_absorbed_by_an_opaque_piece_percent": 40, "daylight_through_a_10_nm_film_percent": 40, "width_of_hyperbolic_range_eV": 0.0, "absorption_of_a_small_sphere_in_water_um2_per_um3": {"400 to 700 nm": 18, "700 to 1350 nm": 4.8}, "mean_interband_ε2_from_800_to_2500_nm": 47}, "ground_state": {"method": "r²SCAN", "program": "dft", "energy_above_hull_meV_per_atom": 11, "magnetic_order": "none"}, "notes_on_the_results": {"notes": ["The DFT code found the electrons' ground state again for the spectrum, with its own PAW datasets, at the structure that an earlier build had relaxed. The spectrum's ε₁ includes, at each photon energy, the part from the empty bands above those that are summed, and from the atoms' cores where their datasets allow that.", "The free electrons' plasma energy is 3.98 eV (3.8 across c and 4.2 along c). The mean ε₁ first rises through zero at 2.20 eV, but with an ε₂ of 9.5 that is too damped to count as a plasmon. The lowest zero that is sharp, or has little loss, is the plasmon at 12.28 eV.", "Up to 8 eV, the mean ε₂ of the transitions between bands has local peaks of 81 at 0.6 eV and 15 at 2.8 eV. It is already over 1 at 0.3 eV, the lowest energy that is looked at, so no onset is given. A clear window, in which it stays under 1 just above the plasmon, is looked for only where the plasmon lies under 5 eV.", "At 633 nm, by axis, ε is −7.5 + 10i across c and −0.15 + 13i along c. Depending on the polarisation, it reflects 62% across c and 47% along c, a contrast of 15 points.", "Between 0.5 and 5 eV, a small sphere of it in water absorbs with its most prominent peak at 2.12 eV, where its cross-section for each volume is 22 μm² per μm³ and ε is −3.5 + 9.1i for the polarisation that absorbs most. By 5 eV that cross-section has risen further, to 63. The sphere's plasmon needs ε₁ near −3.5 and a small ε₂.", "From 4.62 eV to 5.35 eV, ε₁ is negative for one polarisation and positive for another, and that is the widest of several such stretches. But to count as hyperbolic it has to be larger in size than ε₂ in both, and no such range is 0.05 eV wide. Within that stretch it comes nearest at 5.11 eV, where ε is −1.3 + 7.4i across c and 1.4 + 8.2i along c.", "ε₁ only grazes zero at the plasmon of 12.28 eV, so a small change in ε₁ would remove that crossing. At energies just above the plasmon it stays under 0.01, and it turns negative again at 12.30 eV. Its widest positive stretch after that is from 13.75 eV to 19.91 eV."]}, "run_times": {"this_property": ["r²SCAN single point with independent-particle optics (5 atoms, 600 k-points, 41 empty bands, k·p interpolation between the k-points): 49 s on 16 vCPUs (Intel Xeon)."]}}